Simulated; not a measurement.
{"formula": "NdCu3Fe4O12", "space_group": "Im-3", "property": "lattice thermal conductivity", "of": {"temperature_K": 300}, "method": {"name": "the phonons' Boltzmann equation with three-phonon, four-phonon and isotope scattering but none by spins, and wave-like tunnelling between branches, on forces from r²SCAN+U", "program": "Our DFT code, phono3py 4.13 and FourPhonon 1.3, with our own scripts for the force constants and the isotopes' scattering", "known_error": "In our test of r²SCAN near 300 K on 44 crystals that are bonded in three dimensions, it lay typically 13% above single crystals' measured values and 50% above polycrystals', and one in ten was off by a factor of 2. None of those was a metal or a magnet, or held hydrogen. Our tests used an earlier version of our scripts."}, "notes": ["The conductivity is a mean over directions, for the perfect lattice as it is at 0 K, whether or not that survives to this temperature.", "The force constants were fitted to the forces in 26 randomly displaced supercells, with Born charges found by perturbation theory in our DFT code with PBEsol+U, on the crystal as relaxed in that, with a U of 3.5 eV on Fe.", "The forces are those of the antiferromagnetic state that was calculated, at 0 K. Heat that the spins carry is left out, and so is their scattering of phonons. That scattering would lower the lattice's part, above all where the spins are disordered. In our test at 300 K, MnF₂, MnO and MnTe, and NiO and Fe₂O₃ with a U, came out at 0.7 to 1.4 times their measured conductivities, but Cr₂O₃ at 3.4 times.", "The strongest bonds set the cubic forces' share, which says little of a loosely held atom.", "The carriers' medians are weighted by the heat that each mode carries, and that of the free path needn't be the product of the other two. These medians follow whichever modes still carry the heat, so more scattering can raise them.", "Branches are counted from the lowest at each wavevector.", "The phonons' mesh has 343 wavevectors, and a listed mode's share of the heat is that of all its equivalent wavevectors together. The modes nearest Γ also stand for the longer waves that the mesh misses, so their shares, and those of the lowest frequencies, depend on the mesh.", "Tunnelling between branches is in the conductivity, and is left out of the shares of the heat and of the medians.", "The crystal is taken as perfectly ordered, and any mixing of its elements on one kind of site, as in a solid solution, would usually lower the conductivity, and greatly if their masses differ widely.", "The 4f levels of Nd, which scatter phonons and hold heat in a real crystal, are left out.", "The heat capacity and the diffusivity too are the vibrations' alone.", "Wavevectors q are in the reciprocal axes of the conventional cell.", "Our tests of these vibrations against measurement had no crystal with a partly filled 4f shell in the core.", "The remaining notes are on the crystal's structure and ground state.", "The measured crystal that matches it was made under high pressure, and may be only metastable at normal pressure.", "Nd is calculated as trivalent, with its 4f electrons held in the core, so their moment and levels are left out. Its PAW file is pslibrary's, regenerated with an added f projector that was set by agreement with VASP.", "In our tests on oxides, the gap in r²SCAN with a U missed measured ones by 0.5 eV on average, and was about as often too wide as too narrow.", "r²SCAN+U can choose the wrong magnetic order, or give one to a crystal that really has none."], "structure": {"cell": {"a": 7.401}, "sites": [["Nd", "2a", 0, 0, 0], ["Cu", "6b", 0, 0.5, 0.5], ["Fe", "8c", 0.25, 0.25, 0.25], ["O", "24g", 0, 0.1664, 0.3112]], "relaxed_in": "r²SCAN+U (U = 2.5 eV on Fe)", "starting_structure": "a measured one from the Crystallography Open Database"}, "values": {"conductivity_W_per_m_K": 11, "isotopically_pure_conductivity_W_per_m_K": 11, "conductivity_in_100_nm_grains_W_per_m_K": 5.5, "frequency_below_which_heat_is_carried_in_100_nm_grains_cm-1": {"50%": 91, "90%": 263}, "percent_of_heat_by_the_lowest_three_branches_in_100_nm_grains": 61, "lattice_thermal_diffusivity_mm2_per_s": 3.4, "isochoric_heat_capacity_MJ_per_m3_K": 3.14, "heat_carriers": {"median_free_path_nm": 99, "median_speed_km_per_s": 3.8, "median_lifetime_ps": 26, "percent_of_heat_capacity_that_carries_half_the_heat": 0.3}, "frequency_below_which_heat_is_carried_cm-1": {"50%": 65, "90%": 192}, "percent_of_heat_by_frequency_cm-1": {"0 to 50": 24, "50 to 100": 52, "100 to 150": 8, "150 to 200": 8, "200 to 250": 4, "250 to 300": 2, "over 300": 3}, "percent_of_heat_by_branch": {"1": 16, "2": 41, "3": 22, "4": 1, "5": 1, "6": 2, "7 to 60": 17}, "modes_that_carry_the_most_heat": [{"branch": 3, "at": "q = (1/7, 1/7, 0)", "equivalent_wavevectors": 12, "frequency_cm-1": 67, "speed_km_per_s": 7.0, "lifetime_ps": 31, "percent_of_heat": 19.2}, {"branch": 2, "at": "q = (1/7, 1/7, 0)", "equivalent_wavevectors": 12, "frequency_cm-1": 37, "speed_km_per_s": 4.0, "lifetime_ps": 95, "percent_of_heat": 19.0}, {"branch": 2, "at": "q = (2/7, 0, 0)", "equivalent_wavevectors": 6, "frequency_cm-1": 52, "speed_km_per_s": 3.9, "lifetime_ps": 62, "percent_of_heat": 5.1}, {"branch": 2, "at": "q = (2/7, 1/7, 1/7)", "equivalent_wavevectors": 24, "frequency_cm-1": 62, "speed_km_per_s": 3.7, "lifetime_ps": 19, "percent_of_heat": 4.8}, {"branch": 1, "at": "q = (1/7, 1/7, 0)", "equivalent_wavevectors": 12, "frequency_cm-1": 36, "speed_km_per_s": 3.8, "lifetime_ps": 26, "percent_of_heat": 4.8}, {"branch": 1, "at": "q = (2/7, 0, 0)", "equivalent_wavevectors": 6, "frequency_cm-1": 51, "speed_km_per_s": 3.9, "lifetime_ps": 53, "percent_of_heat": 4.2}, {"branch": 2, "at": "q = (2/7, 2/7, 0)", "equivalent_wavevectors": 12, "frequency_cm-1": 72, "speed_km_per_s": 3.5, "lifetime_ps": 28, "percent_of_heat": 3.1}, {"branch": 1, "at": "q = (2/7, 1/7, 1/7)", "equivalent_wavevectors": 24, "frequency_cm-1": 61, "speed_km_per_s": 3.4, "lifetime_ps": 13, "percent_of_heat": 2.8}], "heat_capacity_weighted_anharmonic_linewidth_percent_of_frequency": 1.6, "cubic_forces_at_classical_thermal_displacements_percent_of_harmonic": 14, "four_phonon_percent_of_heat_carrying_phonons_scattering": 3, "tunnelling_percent_of_conductivity": 5}, "ground_state": {"method": "r²SCAN+U", "program": "our DFT code", "energy_above_hull_meV_per_atom": 0, "magnetic_order_without_4f_moments": "antiferromagnetic"}, "notes_on_the_results": {"notes": ["The isotopes' scattering is by Tamura's formula, with each atom's density of modes from our own sum over 16,666 wavevectors, in place of phono3py's widths. The Boltzmann equation's time includes two further solutions that were made as checks.", "The conductivity may not be converged, since the mesh of phonons has only 343 wavevectors.", "The conductivity would be 3% higher without four-phonon scattering, and 1% higher in the relaxation-time approximation.", "Our own correction for the longest sound waves, which phono3py's mesh samples poorly, gives 20% of the conductivity.", "The grains' walls are taken to scatter every phonon. The conductivity in grains includes 0.54 W/(m K) of tunnelling, which was calculated again with the walls' scattering added to the modes' widths.", "Tunnelling isn't calculated again for the mean values without four-phonon scattering and with one isotope of each element, but is held at 0.54 W/(m K).", "By the fitted force constants, the lowest optical mode at Γ is 108 cm⁻¹, with 64% of its kinetic energy on Nd, 19% on Fe and 11% on Cu; and the lowest mode of the waves that double the cell, at N, is 87 cm⁻¹, moving the atoms mostly across the wavevector, with 74% of its kinetic energy on Nd and 15% on Fe. A mode can be low because its atoms are heavy, so these shares needn't show which atom is held most loosely.", "A separate calculation of its harmonic spectrum, by frozen waves, found no imaginary mode at its own wavevectors."]}, "run_times": {"this_property": ["Drawing of randomly displaced supercells: 3 s on 4 vCPUs (Intel Xeon).", "Our DFT code, r²SCAN+U single point, 30 runs (spin-polarised): from 41 s (120 atoms, 6 k-points) to 5.8 min (200 atoms, 12 k-points) on 16 vCPUs, summing to 61 min.", "Our DFT code, PBEsol+U single point (40 atoms, 3×3×3 k-mesh, spin-polarised): 24 s on 4 vCPUs (AMD EPYC).", "Our DFT code, PBEsol+U single point, 2 runs (40 atoms, spin-polarised): 19 s (5×5×5 k-mesh) and 25 s (128 k-points) on 16 vCPUs (AMD EPYC).", "Our DFT code, PBEsol+U relaxation (40 atoms, 54 k-points, spin-polarised, 4 steps): 89 s on 16 vCPUs (AMD EPYC).", "Our DFT code, PBEsol+U single point with band energies, 2 runs (40 atoms, 5×5×5 k-mesh, spin-polarised): 21 s (bands at 12 k-points) and 33 s (bands at 32 k-points) on 16 vCPUs (AMD EPYC).", "Our DFT code, PBEsol+U DFPT permittivity and Born charges with their ground state (40 atoms, 5×5×5 k-mesh, 8×8×8 k-mesh for the field's response in a reduced basis, spin-polarised): 6.8 min on 32 vCPUs (AMD EPYC).", "phono3py and FourPhonon, phonon Boltzmann transport with three-phonon scattering and randomly sampled four-phonon processes, after a fit of force constants to given forces (20 atoms, 343 three-phonon q-points): 2.1 min on 16 vCPUs (AMD EPYC).", "Together these used 21 vCPU-hours."]}}